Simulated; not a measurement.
{"formula": "Cu4Zn4Al", "space_group": "I4/mmm", "property": "orbital make-up of the electronic states", "method": {"name": "r²SCAN, with Löwdin's projections of the states", "program": "our DFT code", "known_error": "In our tests on 61 crystals, our DFT code and VASP agreed within 0.05 eV on a centre and 1 point on a share nine times in ten, but another choice of orbitals often changes a share by 10 to 60% of itself, and typically moves a centre by 0.1 eV, or by 0.3 for an early metal's d and 0.7 for a metal's p."}, "notes": ["Our DFT code projects the states on free atoms' orbitals, made orthogonal by Löwdin's method, and our own script averages over energy, so counts and shares are approximate.", "A shell's centre is the mean energy of the middle 80% of its filled states, over all its element's atoms, and its marks are the means around their 10% and 90% points. Its count includes its share of the bonds, so a formally empty shell has one too.", "In our tests against measurement (in arXiv:1505.05245 and arXiv:2007.11150), r²SCAN put the d states of Zn and Cd 1.6 to 3.2 eV too high.", "Energies are from the Fermi level, and states are counted down to −12 eV, or −17 for Zn 3d and Al 3p. A shell may have gaps between its marks, so its centre is a mean and needn't be a level. Weight in a distant band can pull a mark far out, and the centre too.", "Densities of states are of both spins, and are converged to about 5%, except beside narrow peaks and in dips. Those at the Fermi level are averaged over about 0.1 eV, so beside a steep edge they take in its tail."], "caution": "Some of these results are doubtful; see the notes after them.", "values": {"filled_shells": {"Cu 3d": {"electrons_per_atom": 9.8, "centre_eV": -3.45, "lower_mark_eV": -4.6, "upper_mark_eV": -2.5}, "Zn 3d": {"electrons_per_atom": 10.0, "centre_eV": -8.03, "lower_mark_eV": -8.5, "upper_mark_eV": -7.4}, "Al 3p": {"electrons_per_atom": 3.4, "centre_eV": -4.31, "lower_mark_eV": -8.8, "upper_mark_eV": -0.8}}, "states_at_the_fermi_level_per_eV_per_atom": 0.23, "mean_states_per_eV_per_atom_in_ranges_from_the_fermi_level": {"−1.5 to 0 eV": 0.29, "−0.3 to 0 eV": 0.24, "0 to 0.3 eV": 0.22, "0 to 1.5 eV": 0.24}, "shares_at_the_fermi_level_percent": {"Al 3p": 20, "Cu 3d": 13, "Zn 3d": 1, "the rest": 66}, "states_at_the_fermi_level_per_eV_per_atom_of_its_element": {"Cu 3d": 0.068, "Zn 3d": 0.007, "Al 3p": 0.41}}, "structure": {"cell": {"a": 7.793, "c": 3.786}, "sites": [["Cu", "8i", 0.3345, 0, 0], ["Zn", "8h", 0.3297, 0.3297, 0], ["Al", "2a", 0, 0, 0]], "relaxed_in": "r²SCAN", "starting_structure": "a calculated one from the Alexandria database"}, "ground_state": {"method": "r²SCAN", "program": "our DFT code", "energy_above_hull_meV_per_atom": 80, "magnetic_order": "none"}, "notes_on_the_results": {"notes": ["Within 1.5 eV of the Fermi level the density of states, per eV and atom and averaged over about 0.1 eV, is highest (0.38) at the lower end of that range. Within 1.5 eV of the Fermi level it is lowest (0.19) at +0.65 eV.", "The rest of the states lies in shells that aren't named, such as most elements' outer s, or in no orbital, as between the atoms. At the Fermi level it is so large that the named shells are a poor description. Most metals' empty p shells aren't projected on, so their neighbours' counts and shares take in part of that weight."]}, "run_times": {"this_property": ["Our DFT code, r²SCAN single point with density of states (9 atoms, 10×10×10 k-mesh, 19×19×19 k-mesh for the density of states): 25 s on 16 vCPUs (AMD EPYC)."]}}